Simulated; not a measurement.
{"formula": "NaCa2ReN4", "space_group": "Pmn2_1", "property": "elastic stiffness", "method": {"name": "r²SCAN, from the stresses under strains of about 1% with the atoms relaxed, at 0 K", "program": "dft", "known_error": "In our tests of r²SCAN on semiconductors and insulators without moments, the bulk modulus was typically 6% from the measured one (167 crystals), and the shear modulus 4%, mostly too high (57)."}, "notes": ["The constants are the independent ones, in Voigt's notation, with x along a and y in the plane of a and b.", "The first three moduli are a polycrystal's, as Hill's means of Reuss's and Voigt's bounds, and they give the sound speeds and the Debye temperature. The hydrostatic bulk modulus is a single crystal's, in the limit of zero pressure. The minimum conductivity is Cahill's estimate of what vibrations alone would carry in the same solid fully disordered, at high temperature, and isn't the crystal's.", "An elastically stable crystal can still have unstable vibrations.", "The values leave out spin–orbit coupling.", "The remaining notes are on the crystal's structure and ground state.", "The gap in r²SCAN is typically 20 to 30% too narrow, by our tests."], "caution": "Some of these results are doubtful; see the notes after them.", "values": {"bulk_modulus_GPa": 61.3, "shear_modulus_GPa": 22.5, "young_modulus_GPa": 60.3, "poisson_ratio": 0.34, "elastically_stable": true, "elastic_constants_GPa": {"C11": 113, "C12": 78.9, "C13": 60.9, "C22": 113, "C23": 49.9, "C33": 52.0, "C44": 38.3, "C55": 48.5, "C66": 21.2}, "density_g_per_cm3": 4.39, "hydrostatic_bulk_modulus_GPa": 49.5, "bulk_modulus_bounds_GPa": [49.5, 73.0], "shear_modulus_bounds_GPa": [17.6, 27.5], "universal_anisotropy_index": 3.3, "bulk_over_shear_modulus": 2.72, "young_moduli_along_x_y_z_GPa": [35.2, 54.7, 18.2], "linear_compressibilities_along_x_y_z_per_TPa": [-5.22, 2.28, 23.2], "longitudinal_sound_speed_km_per_s": 4.56, "transverse_sound_speed_km_per_s": 2.27, "mean_sound_speed_km_per_s": 2.54, "debye_temperature_K": 298, "minimum_lattice_thermal_conductivity_W_per_m_K": 0.79}, "structure": {"cell": {"a": 7.893, "b": 6.257, "c": 5.289}, "sites": [["Na", "2a", 0, 0.1695, 0], ["Ca", "4b", 0.2433, 0.3109, 0.4998], ["Re", "2a", 0, 0.8206, 0.4574], ["N", "2a", 0, 0.1015, 0.5473], ["N", "2a", 0, 0.8157, 0.1192], ["N", "4b", 0.1964, 0.6842, 0.5486]], "relaxed_in": "r²SCAN", "starting_structure": "a calculated one from the Alexandria database"}, "ground_state": {"method": "r²SCAN", "program": "dft", "energy_above_hull_meV_per_atom": 0, "magnetic_order": "none"}, "notes_on_the_results": {"notes": ["The crystal is so anisotropic that its polycrystal's moduli are only a rough guide."]}, "run_times": {"this_property": ["r²SCAN relaxation in a fixed cell for the elastic constants, 7 runs (16 atoms, 72 k-points): from 5 s (1 step) to 20 s (5 steps) on 16 vCPUs, summing to 1.7 min."]}}